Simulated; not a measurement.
{"formula": "La3Ni3Ir", "space_group": "Cmcm", "property": "plasma frequency and Fermi velocity", "method": {"name": "r²SCAN", "program": "The DFT code and BoltzTraP2 26.3.1", "known_error": "In our tests on 28 metals, its plasma frequencies missed the measured ones by 13% in the median and were mostly too high, most of all in the magnets Fe and FeSn, at 1.7 and 2.6 times the measured."}, "notes": ["BoltzTraP2 interpolated the bands from 380 irreducible k-points. The sums over the Fermi surface are at 300 K, without spin–orbit coupling. The plasma frequency is Drude's, unscreened. All electrons are taken to have one mean free path λ, which isn't calculated. Correlations that make electrons heavier are left out."], "structure": {"cell": {"a": 4.438, "b": 9.494, "c": 13.727}, "sites": [["La", "4c", 0, 0.0372, 0.25], ["La", "8f", 0, 0.261, 0.5982], ["Ni", "4c", 0, 0.3412, 0.25], ["Ni", "8f", 0, 0.45, 0.0856], ["Ir", "4a", 0, 0, 0]], "relaxed_in": "r²SCAN", "starting_structure": "a calculated one from the Alexandria database"}, "values": {"plasma_frequency_eV": 2.34, "rms_fermi_velocity_1e5_m_per_s": 2.43, "resistivity_times_mean_free_path_1e-16_ohm_m2": 24.4, "lowest_plasma_frequency_eV": 1.99, "highest_plasma_frequency_eV": 2.68, "resistivity_times_mean_free_path_along_best_axis_1e-16_ohm_m2": 20.1, "resistivity_times_mean_free_path_along_worst_axis_1e-16_ohm_m2": 32.2}, "ground_state": {"method": "r²SCAN", "program": "dft", "energy_above_hull_meV_per_atom": 55, "magnetic_order": "none"}, "notes_on_the_results": {"notes": ["The plasma frequency is 2.68 eV along a, 2.29 along c and 1.99 along b, with a root mean square of 2.34. On their own k-mesh, these sums have 0.73 states per eV and atom at the Fermi level.", "The resistivity times λ is 20.1 × 10⁻¹⁶ Ω m² along a, 23.8 along c and 32.2 along b, with a harmonic mean of 24.4."]}, "run_times": {"this_property": ["r²SCAN single point with band energies, 5 runs (14 atoms, 225 k-points): from 20 s (bands at 60 k-points) to 65 s (bands at 320 k-points) on 16 vCPUs (Intel Xeon), summing to 3.5 min.", "BoltzTraP2, band interpolation and Boltzmann transport, 3 runs (14 atoms, 10 bands): from 3 s (60 irreducible k-points) to 6 s (380 irreducible k-points) on 4 vCPUs (AMD EPYC), summing to 12 s.", "Together these used 56 vCPU-minutes."]}}